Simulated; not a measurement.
{"formula": "K4Pa3ZrTe8", "space_group": "R-3m", "property": "relaxed structure and formation energy", "method": {"name": "r²SCAN+rVV10", "program": "dft", "known_error": "On compounds of Pa to Cm in our tests, with or without rVV10, it missed over 50 measured formation enthalpies by 0.07 to 0.08 eV per atom and 147 volumes by 2.2% on average. Its competing phases and elements may have used any of our builds. Put on one zero, their energies agreed within 0.13 meV per atom in nine of ten, but about one magnetic run in fifty ended in another state."}, "notes": ["A learned potential took the relaxation's first steps, and DFT finished it. No distortion of lower symmetry was looked for, except any that an order of spins or orbitals brings, so the crystal may be unstable against one.", "The values with spin–orbit coupling rest on a further run, with no atom moved and the spins started along c. All the others leave it out. With Pa to Cm we haven't tested the coupling's effect on the formation energy against measurement, and it can differ much between functionals and between programs.", "The hull is built from a list of measured and predicted phases of these elements, in the same method. Most of those were relaxed by a learned potential and then loosely by DFT, which in a few left the potential's cell as it was.", "In our tests the cohesive energies of 22 transition metals missed by 0.4 eV per atom on average, and a compound carries its elements' errors in proportion.", "In our tests the cohesive energies of Th to Cm missed by up to 1 eV per atom.", "The states at the Fermi level are averaged over about 0.1 eV.", "A label such as K1 counts that element's sites, in the structure's order.", "Our list of phases has no other structure of this formula, so none was compared.", "Few compounds of Pa have been made, so a missing competing phase is likelier than usual.", "A partly filled 5f shell has several states in r²SCAN, and a calculation can end in one that is up to 0.1 eV per atom above the lowest, with another gap and another ranking of the magnetic orders. In our tests, r²SCAN's volumes for metals with moments on uranium, plutonium or americium ran from 6% too small to 15% too large.", "Protactinium has no stable isotope, so this crystal is radioactive.", "DFT can miss strong correlation in the 5f bands of protactinium, so the real states at the Fermi level may be quite different.", "r²SCAN+rVV10 can give a metal moments that are too large, or that the real one lacks, and can choose the wrong order."], "caution": "Some of these results are doubtful; see the notes after them.", "values": {"formation_energy_eV_per_atom": -1.156, "energy_above_hull_meV_per_atom": 38, "cohesive_energy_eV_per_atom": 4.3, "band_gap_eV": 0.0, "states_at_fermi_level_per_eV_per_atom": 0.49, "unenhanced_sommerfeld_coefficient_mJ_per_K2_per_mol_of_atoms": 1.15, "density_g_per_cm3": 5.93, "volume_Å3_per_atom": 34.31, "magnetic_order": "antiferromagnetic", "kind_of_order_is_decided_in_this_method": false, "net_moment_μB_per_formula_unit": 0.0, "formation_energy_with_spin_orbit_eV_per_atom": -1.146, "band_gap_with_spin_orbit_eV": 0.0, "states_at_fermi_level_with_spin_orbit_per_eV_per_atom": 0.57, "dimensions_of_bonding": 3, "is_polar": false, "nearest_neighbours_Å": {"Zr–Te": 3.02, "Pa–Te": 3.12, "K–Te": 3.42}, "neighbours": {"K1": "6 Te at 3.52 Å [KTe₆ octahedron, angles 79 to 101°]", "K2": "6 Te (2 at 3.42 and 4 at 3.43 Å) [KTe₆ octahedron, angles 76 to 104°]", "Pa": "6 Te (4 at 3.12 and 2 at 3.13 Å) [PaTe₆ octahedron]", "Zr": "6 Te at 3.02 Å [ZrTe₆ octahedron]", "Te1": "3 Pa at 3.13 Å and 3 K at 3.42 Å", "Te2": "1 Zr at 3.02 Å, 2 Pa at 3.12 Å and 3 K (2 at 3.43 and 1 at 3.52 Å)"}, "lowest_mixture_of_other_formulas": [{"formula": "K2PaTe3", "space_group": "C2/m", "share_of_atoms": 0.75, "formation_energy_eV_per_atom": -1.274, "structure_is_by_analogy": true}, {"formula": "ZrTe", "space_group": "P-6m2", "share_of_atoms": 0.125, "formation_energy_eV_per_atom": -1.074, "structure_is_from": "the Materials Project"}, {"formula": "Pa7Te12", "space_group": "P-6", "share_of_atoms": 0.092, "formation_energy_eV_per_atom": -1.039, "structure_is_by_analogy": true}, {"formula": "Pa7Te", "space_group": "Fm-3m", "share_of_atoms": 0.033, "formation_energy_eV_per_atom": -0.245, "structure_is_from": "Alexandria"}], "energy_above_that_mixture_meV_per_atom": 38}, "structure": {"cell": {"a": 8.716, "c": 25.032}, "sites": [["K", "3a", 0, 0, 0], ["K", "9e", 0.5, 0, 0], ["Pa", "9d", 0.5, 0, 0.5], ["Zr", "3b", 0, 0, 0.5], ["Te", "6c", 0, 0, 0.2408], ["Te", "18h", 0.1611, 0.8389, 0.5716]], "relaxed_in": "r²SCAN+rVV10", "before_relaxation": {"source": "a calculated one from the Alexandria database", "space_group": "R-3m", "cell": {"a": 8.687, "c": 25.558}, "sites": [["K", "3a", 0, 0, 0], ["K", "9e", 0.5, 0, 0], ["Pa", "9d", 0.5, 0, 0.5], ["Zr", "3b", 0, 0, 0.5], ["Te", "6c", 0, 0, 0.2397], ["Te", "18h", 0.1613, 0.8387, 0.5705]]}}, "notes_on_the_results": {"notes": ["Through its 6 Te, Pa shares edges with 4 Pa and 2 Zr. Through its 6 Te, Zr shares edges with 6 Pa. That count leaves out K.", "The formation energy is relative to bcc K, tetragonal Pa, ω-Zr (lower in r²SCAN+rVV10 than its usual form) and trigonal Te.", "The moments on protactinium are the spins alone, without the orbital moment, which opposes the spin and is usually as large or larger. The real moments on protactinium, and their order, may be quite different, and in many such metals they vanish.", "The magnetic order is undecided, since the lowest states are too close to rank with confidence.", "The Zr ions lie on a symmetry axis and, by a rough count from the net moment, may have their d level partly filled. Uniform strains that split it led to no clearly lower state, but no run started from a Jahn–Teller distortion that alternates from ion to ion. So r²SCAN+rVV10 could have missed a gap that needs such a distortion, or an order of the orbitals or charges."]}, "run_times": {"relaxation_and_ground_state": ["The learned potential PET-MAD, first guess at the structure, which DFT may not use (16 atoms): 12 s on 4 vCPUs (AMD EPYC).", "r²SCAN+rVV10 single point, 3 runs (16 atoms): from 11 s (4×4×4 k-mesh, light settings) to 16 s (25 k-points, spin-polarised) on 4 vCPUs (AMD EPYC), summing to 40 s.", "r²SCAN+rVV10 single point, 15 runs (spin-polarised): from 7 s (16 atoms, 4×4×4 k-mesh, light settings) to 59 s (32 atoms, 256 k-points) on 16 vCPUs (AMD EPYC), summing to 5.6 min.", "r²SCAN+rVV10 relaxation (16 atoms, 108 k-points, spin-polarised, 5 steps): 21 s on 16 vCPUs (AMD EPYC).", "r²SCAN+rVV10 single point with band energies (32 atoms, 256 k-points, bands at 46 k-points, spin-polarised): 1.9 min on 16 vCPUs (AMD EPYC).", "r²SCAN+rVV10 single point with density of states (32 atoms, 25 k-points, 200-point k-mesh for the density of states, spin-polarised): 38 s on 16 vCPUs (AMD EPYC).", "r²SCAN+rVV10+SOC single point with density of states (32 atoms, 25 k-points, 200-point k-mesh for the density of states): 97 s on 16 vCPUs (AMD EPYC).", "Together these used 2.7 vCPU-hours."]}}